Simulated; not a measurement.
{"formula": "RbK3(O2)4", "space_group": "I4/mmm", "property": "effective masses", "method": {"name": "r²SCAN without spin–orbit coupling or phonons, as the bare bands' conductivity masses, averaged over each edge's carriers at 300 K", "program": "The DFT code and BoltzTraP2 26.3.1"}, "notes": ["A carrier's mass is the harmonic mean over directions.", "The distance to the next band is the least at one k-point, among the states within 0.1 eV of the edge.", "The moments are held in their order, which a real crystal may have lost at 300 K. Another order, even of nearly the same energy, can halve or double a heavy mass.", "Values are capped at 50 mₑ. A heavier mass is only rough, and the interpolation's noise can make it far too light.", "The remaining notes are on the crystal's structure and ground state.", "Where the moments lie on non-metals, the gap in r²SCAN can be far narrower than a hybrid functional's.", "r²SCAN can choose the wrong magnetic order, or give one to a crystal that really has none."], "caution": "Some of these results are doubtful; see the notes after them.", "values": {"electron_mass_mₑ": 6.2, "electron_masses_by_direction_mₑ": {"in the ab plane": 4.5, "along c": 29}, "electron_density_of_states_mass_mₑ": 5.6, "effective_density_of_conduction_states_at_300_K_per_cm3": 3.3e+20, "distance_to_the_next_conduction_band_of_its_spin_eV": 0.15, "hole_mass_mₑ": 4.2, "hole_masses_by_direction_mₑ": {"in the ab plane": 2.9, "along c": "over 50"}, "hole_density_of_states_mass_mₑ": 4.6, "effective_density_of_valence_states_at_300_K_per_cm3": 2.5e+20, "distance_to_the_next_valence_band_of_its_spin_eV": 0.24}, "structure": {"cell": {"a": 7.268, "c": 8.672}, "sites": [["Rb", "2a", 0, 0, 0], ["K", "2b", 0, 0, 0.5], ["K", "4d", 0, 0.5, 0.25], ["O", "16m", 0.2444, 0.2444, 0.3268]], "relaxed_in": "r²SCAN", "starting_structure": "a calculated one from the Alexandria database"}, "ground_state": {"method": "r²SCAN", "program": "dft", "energy_above_hull_meV_per_atom": 32, "magnetic_order": "antiferromagnetic", "kind_of_order_is_decided_in_this_method": false}, "notes_on_the_results": {"notes": ["Holes: 2.86 mₑ in the ab plane and 55 along c, with a harmonic mean of 4.18. Their density-of-states mass, with all bands and valleys, is 4.59 mₑ. At the edge's own wavevector, the next band of its spin lies 0.39 eV lower. Among the states within 0.1 eV of the edge, that vertical distance falls to about 0.24 eV.", "The gap of these bands, 0.40 eV, is well under HSE06's, 2.14, so their edges may be other states than the real ones, or have other shapes.", "The magnetic cell is twice as large as the crystal's primitive cell. That folds the bands, so the next band can be the same one, brought from another wavevector.", "The remaining notes are on the crystal's structure and ground state.", "The magnetic order is undecided, since the lowest states are too close to rank with confidence.", "The gap depends on the order: in r²SCAN and on the same k-points, another state, with a net moment of 2.0 μB per formula unit, has a gap that is 0.11 eV narrower."], "on_the_method": {"known_error": "We have no test on magnets or on bands as narrow as its electrons' and holes', whose masses depend strongly on the functional, and whose real carriers often hop as small polarons."}}, "run_times": {"this_property": ["r²SCAN single point with band energies, 5 runs (24 atoms, 192 k-points, spin-polarised): from 35 s (bands at 20 k-points) to 81 s (bands at 320 k-points) on 16 vCPUs, summing to 5.0 min.", "BoltzTraP2, band interpolation and Boltzmann transport (24 atoms, 16 bands, 186 irreducible k-points): 5 s on 4 vCPUs (AMD EPYC).", "Together these used 80 vCPU-minutes."]}}